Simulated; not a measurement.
{"title": "Co-reactant's ligand exchange, on amorphous Ta₂O₅ with 4.7 OH per nm²: first Zr(NMe₂)₄ binds at O–H and loses NMe₂ as HNMe₂; and in this step H₂O replaces the grafted group's NMe₂ with OH, releasing HNMe₂", "sort": "co-reactant's ligand exchange", "process": "Steps of this sort occur in a co-reactant's half-cycle of atomic layer deposition. These molecules and this surface are one of many combinations that were calculated for comparison, and need not be a working process.", "equation": "O–Zr(NMe₂)₃* + H₂O → O–Zr(NMe₂)₂(OH)* + HNMe₂", "notation": "A star marks what is bound to the surface. The atoms before a grafted atom count the surface's hydrogens that its ligands have taken, and it may be bonded to more. NMe₂ is dimethylamido.", "surface": "amorphous Ta₂O₅ with 4.7 OH per nm², carrying the product of O–H* + Zr(NMe₂)₄ → O–Zr(NMe₂)₃* + HNMe₂. As first prepared, its Zr atom was bonded to two O and one OH of the face's own", "molecules": ["Zr(NMe₂)₄, tetrakis(dimethylamido)zirconium (TDMAZ)", "H₂O, water", "HNMe₂, dimethylamine"], "series": [{"series": "on several surfaces: first Zr(NMe₂)₄ binds at X–H and loses NMe₂ as HNMe₂; and in this step H₂O replaces the grafted group's NMe₂ with OH, releasing HNMe₂", "what_changes": "the surface", "here": "amorphous Ta₂O₅ with 4.7 OH per nm²"}, {"series": "on amorphous Ta₂O₅ with 4.7 OH per nm²: first M(NMe₂)₄ binds at O–H and loses NMe₂ as HNMe₂; and in this step H₂O replaces the grafted group's NMe₂ with OH, releasing HNMe₂", "what_changes": "the central atom M", "here": "Zr"}, {"series": "on amorphous Ta₂O₅ with 4.7 OH per nm²: first ZrL₄ binds at O–H and loses L as HL; and in this step H₂O replaces the grafted group's L with OH, releasing HL", "what_changes": "the ligand L", "here": "NMe₂"}, {"series": "on amorphous Ta₂O₅ with 4.7 OH per nm²: first a precursor of Zr binds at O–H and loses NMe₂ as HNMe₂; and in this step H₂O replaces the grafted group's NMe₂ with OH, releasing HNMe₂", "what_changes": "the rest of the precursor", "here": "Zr(NMe₂)₄"}], "method": {"slab": "The slab was cut from a glass that the learned potential PET-MAD-S 1.6 quenched from the melt, and that r²SCAN+rVV10 relaxed to zero stress. Its lower part is held, and carries three split water molecules. That potential placed the water, and annealed the slab, and r²SCAN+rVV10 then chose among several forms. This is one patch of 1.3 nm² of one glass, whose sites differ from each other and from other patches'. For this record DFT relaxed all but the 49 held atoms of the slab's 129 (Ta₂₄ZrC₆H₂₉N₃O₆₆), in a periodic cell of 11.13 by 11.42 Å at 92° (1.27 nm²) that is 27.5 Å high.", "dft": "Plane-wave PAW DFT in our DFT code, with a cutoff of 540 eV (around which the plane waves fade out), the Γ point alone, Gaussian smearing of 0.01 eV and a dipole correction. Each gas is one molecule in a box, at the same cutoff. Structures were converged on r²SCAN+rVV10's own forces, to 0.03 eV/Å unless a doubt says otherwise, by our optimiser, in which a learned potential only chooses the next point. Each energy is then a single point with a search for lower electronic states, magnetic ones included. The values in HSE06-D3(BJ), rev-vdW-DF2, RPBE and ωB97M-V are such single points on r²SCAN+rVV10's structures, and not those methods' own minima or saddles. RPBE has no dispersion term, so can put a state that dispersion binds, as it does a large adsorbed molecule, far too high.", "search": "Paths were searched with the potential PET-MAD (PET-MAD-S 1.6, learned from r²SCAN without spin), with D3(BJ) added. From 8 choices of reacting atoms it relaxed 215 poses with the bonds half made, tried to climb from 32 of them to saddles, and drove the bonds from 20 other starts, and found 34 paths, repeats included. The choices were of these sorts: at the grafted Zr, with the molecule's hydrogen going straight to the NMe₂; at the grafted Zr, with the molecule's proton passed on by an OH bonded to two Ta; at the grafted Zr, with the molecule's proton passed on by an OH bonded to one Ta; at the grafted Zr, with the molecule's proton passed on by an OH bonded to one Ta and one Zr. A second learned potential made 178 further searches for saddles and relaxed 200 poses of the adsorbed gas. The path that is given began as the second potential's proposal. 7 of the lowest paths were then tried in DFT. The record gives one that runs downhill from the gas if there is one, and otherwise the lowest, preferring those without side reactions. Each saddle has a negative curvature in DFT, and was followed down on both sides. A lower path, or another reaction altogether, may exist. Any barrier between the gas and the path's start wasn't searched for in DFT.", "zero_point_terms": "They are harmonic, from the vibrations of 22 atoms at and around the reacting bonds, with all the others held. Each is for r²SCAN+rVV10's own states, and needn't suit a method whose value is between others.", "warnings": "The optimiser's points go through the program's interface for dynamics, which can warn of a trajectory's energy whenever the search jumps to an unrelated structure. A real change of electronic state at a given structure shows against its single point, and is then listed as a doubt."}, "known_errors": ["This sort of step missed our check against measurements. Against 4 measured apparent activation energies, of silanes with silica's OH and of water with Al–CH₃, with zero-point terms added, r²SCAN+rVV10 was off by 0.27 eV on average (31% of their mean size), and too low in 2. On the same structures the error was 0.26 eV (30%) in HSE06-D3(BJ), 0.28 eV (33%) in rev-vdW-DF2, 0.48 eV (56%) in RPBE. Of 5 differences over 0.3 eV between those cases, r²SCAN+rVV10 had the right sign in 3, and was off by 0.45 eV (55%) on average. One reference was measured in supercritical CO₂, and one is our slope through two measured rates. No barrier of a metal precursor, or on a nitride, was checked. As a rough test of energies, one molecule's ligand exchanges in r²SCAN+rVV10 released this share of a whole cycle's measured heat, which includes the film's condensation: 72% for Al₂O₃.", "In 97 random steps of this kind, searched with one potential, a second search with twice the tries found a path more than 0.1 eV lower, or one with no barrier, in 16, where barriers averaged 0.9 eV. Three slower ones hadn't ended, and neither search can find a mechanism that wasn't among its routes.", "On our structures, mostly of non-metals, VASP's single points repeated 133 of r²SCAN+rVV10's barriers to 0.008 eV on average (1% of their mean size), and 159 reaction energies to 0.012 eV (1%). A finer k-mesh moved such values by under 0.01 eV on average (under 1%), and by 0.17 eV at most.", "Energies are electronic ones, extrapolated to no smearing, with no zero-point, thermal or entropy terms and no spin–orbit coupling. They hold for this slab and coverage, and the slab's size wasn't varied for this case."], "doubts": ["Some of these results are doubtful; see the notes after them."], "reacting_bonds": {"site_and_mechanism": "at the grafted Zr, with the molecule's hydrogen going straight to the NMe₂", "bonds_to_form": ["H131–N113", "Zr102–O130"], "bonds_to_break": ["O130–H131"], "bonds_free_to_break_or_stay": ["Zr102–N113"]}, "outcome": "One saddle was found on the path. The path's largest rise is from the path's end to the products apart.", "values": [{"quantity": "barrier", "definition": "The energy of the saddle less that of the adsorbed complex. The path itself starts 0.61 eV above the latter, and no barrier between those two was calculated.", "eV": {"r²SCAN+rVV10": 0.82, "HSE06-D3(BJ)": 0.88, "rev-vdW-DF2": 0.81, "RPBE": 0.95, "ωB97M-V": 0.86}, "agreement": "The slab's 4 methods with dispersion span 0.07 eV, or 9% of r²SCAN+rVV10's value.", "zero_point_term_to_add_eV": {"r²SCAN+rVV10": -0.04}}, {"quantity": "saddle's energy from the gas", "definition": "The energy of the saddle less that of the reactants apart. It's negative where the saddle lies below the gas's level.", "eV": {"r²SCAN+rVV10": 0.03, "HSE06-D3(BJ)": 0.1, "rev-vdW-DF2": 0.08, "RPBE": 0.49, "ωB97M-V": 0.15}, "agreement": "The slab's 4 methods with dispersion agree on the sign, and span 0.12 eV.", "zero_point_term_to_add_eV": {"r²SCAN+rVV10": 0.04}}, {"quantity": "reverse barrier, with further reactions", "definition": "The energy of the saddle less that of the path's end. It isn't that of the equation as written, since other bonds have changed too (in the path's end, H96–N104 formed).", "eV": {"r²SCAN+rVV10": 1.82, "HSE06-D3(BJ)": 1.77, "rev-vdW-DF2": 1.71, "RPBE": 1.51, "ωB97M-V": 2.02}, "agreement": "The slab's 4 methods with dispersion span 0.31 eV, or 17% of r²SCAN+rVV10's value.", "zero_point_term_to_add_eV": {"r²SCAN+rVV10": -0.17}}, {"quantity": "largest rise, with further reactions", "definition": "Each method's own largest rise from one state to a later one, between the reactants and the products, among the states that it calculated. In r²SCAN+rVV10 it's from the path's end to the products apart. It isn't that of the equation as written, since other bonds have changed too (in the surface after the step, H96–N104 formed; in the path's end, H96–N104 formed).", "eV": {"r²SCAN+rVV10": 0.88, "HSE06-D3(BJ)": 0.88, "rev-vdW-DF2": 0.81, "RPBE": 0.95, "ωB97M-V": 0.9}, "agreement": "The slab's 4 methods with dispersion span 0.09 eV, or 10% of r²SCAN+rVV10's value.", "zero_point_term_to_add_eV": {"r²SCAN+rVV10": -0.1}}, {"quantity": "adsorption energy", "definition": "The energy of the adsorbed complex less that of the reactants apart. It's negative where the gas binds, before it reacts. Only places near the reacting sites were searched.", "eV": {"r²SCAN+rVV10": -0.79, "HSE06-D3(BJ)": -0.78, "rev-vdW-DF2": -0.73, "RPBE": -0.46, "ωB97M-V": -0.72}, "agreement": "The slab's 4 methods with dispersion agree on the sign, and span 0.07 eV, or 9% of r²SCAN+rVV10's value. RPBE, without dispersion, has the same sign as r²SCAN+rVV10.", "zero_point_term_to_add_eV": {"r²SCAN+rVV10": 0.08}}, {"quantity": "reaction energy, with further reactions", "definition": "The energy of the products apart less that of the reactants apart. It's negative where the step releases energy. The surface after was relaxed from this path's end, and may not be in its lowest form. It isn't that of the equation as written, since other bonds have changed too (in the surface after the step, H96–N104 formed).", "eV": {"r²SCAN+rVV10": -0.92, "HSE06-D3(BJ)": -0.85, "rev-vdW-DF2": -0.87, "RPBE": -1.02, "ωB97M-V": -0.97}, "agreement": "The slab's 4 methods with dispersion agree on the sign, and span 0.12 eV, or 13% of r²SCAN+rVV10's value. RPBE, without dispersion, has the same sign as r²SCAN+rVV10.", "zero_point_term_to_add_eV": {"r²SCAN+rVV10": 0.11}}, {"quantity": "reaction energy to the lowest product found", "definition": "The same equation's energy, to the lowest product of a separate search over sites and conformers, which a learned potential proposed and DFT relaxed. No path to that product was calculated. This case's series take this value. Its route or site, before it relaxed: at the grafted Zr, with the molecule's hydrogen going straight to the NMe₂. In it Zr102 is bonded to O130, N113, O84, O100, N122 and O64; O130 is bonded to H132 and Zr102.", "eV": {"r²SCAN+rVV10": -0.69, "HSE06-D3(BJ)": -0.65, "rev-vdW-DF2": -0.69, "RPBE": -1.01, "ωB97M-V": -0.64}, "agreement": "The slab's 4 methods with dispersion agree on the sign, and span 0.05 eV, or 7% of r²SCAN+rVV10's value. RPBE, without dispersion, has the same sign as r²SCAN+rVV10."}, {"quantity": "reaction energy before anything leaves, with further reactions", "definition": "The energy of the path's end less that of the reactants apart. It isn't that of the equation as written, since other bonds have changed too (in the path's end, H96–N104 formed).", "eV": {"r²SCAN+rVV10": -1.8, "HSE06-D3(BJ)": -1.67, "rev-vdW-DF2": -1.63, "RPBE": -1.01, "ωB97M-V": -1.87}, "agreement": "The slab's 4 methods with dispersion agree on the sign, and span 0.24 eV, or 13% of r²SCAN+rVV10's value. RPBE, without dispersion, has the same sign as r²SCAN+rVV10.", "zero_point_term_to_add_eV": {"r²SCAN+rVV10": 0.21}}, {"quantity": "desorption energy of what leaves, with further reactions", "definition": "The energy of the products apart less that of the path's end. It includes the surface's relaxation afterwards, and no barrier to it was searched for. It isn't that of the equation as written, since other bonds have changed too (in the surface after the step, H96–N104 formed; in the path's end, H96–N104 formed).", "eV": {"r²SCAN+rVV10": 0.88, "HSE06-D3(BJ)": 0.83, "rev-vdW-DF2": 0.76, "RPBE": 0.0, "ωB97M-V": 0.9}, "agreement": "The slab's 4 methods with dispersion agree on the sign, and span 0.14 eV, or 16% of r²SCAN+rVV10's value.", "zero_point_term_to_add_eV": {"r²SCAN+rVV10": -0.1}}], "rate_constants": {"about": "log₁₀ of rates in s⁻¹ over one saddle at one site, by harmonic transition-state theory. Each takes its method's energies, and r²SCAN+rVV10's quantum vibrations of the atoms that the zero-point terms cover, with those under 50 cm⁻¹ raised to that. The spread is that of the methods with dispersion. It isn't the whole error, since tunnelling, other paths, anharmonic motion and the other atoms' entropy are left out. None is given where a barrier is too low for the theory, or from a molecule that the method binds by under 3kT. They haven't been checked against measurements, and aren't rates of growth or etching.", "tables": [{"of": "From the gas over the saddle. It's for a free site and an ideal gas at 1 Torr, and holds while adsorbed molecules mostly desorb again. None is given where they would mostly fill the site.", "rates": [{"celsius": 100, "log10_per_second": {"r²SCAN+rVV10": 1.6, "HSE06-D3(BJ)": 0.6, "rev-vdW-DF2": 0.9, "RPBE": -4.7, "ωB97M-V": 0.0}, "spread_in_decades": 1.6}, {"celsius": 200, "log10_per_second": {"r²SCAN+rVV10": 1.7, "HSE06-D3(BJ)": 0.9, "rev-vdW-DF2": 1.2, "RPBE": -3.2, "ωB97M-V": 0.4}, "spread_in_decades": 1.3}, {"celsius": 300, "log10_per_second": {"r²SCAN+rVV10": 1.8, "HSE06-D3(BJ)": 1.2, "rev-vdW-DF2": 1.4, "RPBE": -2.3, "ωB97M-V": 0.8}, "spread_in_decades": 1.0}, {"celsius": 400, "log10_per_second": {"r²SCAN+rVV10": 1.9, "HSE06-D3(BJ)": 1.3, "rev-vdW-DF2": 1.5, "RPBE": -1.6, "ωB97M-V": 1.0}, "spread_in_decades": 0.9}]}, {"of": "From the adsorbed complex over the saddle. The molecule can desorb instead, so this doesn't rank gases by how readily they react.", "rates": [{"celsius": 100, "log10_per_second": {"r²SCAN+rVV10": 1.8, "HSE06-D3(BJ)": 0.9, "rev-vdW-DF2": 1.8, "RPBE": -0.1, "ωB97M-V": 1.1}, "spread_in_decades": 0.9}, {"celsius": 200, "log10_per_second": {"r²SCAN+rVV10": 3.9, "HSE06-D3(BJ)": 3.3, "rev-vdW-DF2": 4.0, "RPBE": 2.5, "ωB97M-V": 3.4}, "spread_in_decades": 0.7}, {"celsius": 300, "log10_per_second": {"r²SCAN+rVV10": 5.3, "HSE06-D3(BJ)": 4.8, "rev-vdW-DF2": 5.4, "RPBE": 4.2, "ωB97M-V": 4.9}, "spread_in_decades": 0.6}, {"celsius": 400, "log10_per_second": {"r²SCAN+rVV10": 6.3, "HSE06-D3(BJ)": 5.9, "rev-vdW-DF2": 6.4, "RPBE": 5.3, "ωB97M-V": 6.0}, "spread_in_decades": 0.5}]}]}, "notes": ["The search met a form of the surface 0.13 eV below the one that it began from, and energies count from the lower. A state that doesn't share that form may be too high by about as much.", "Where two minima follow each other on the path, the saddle between them wasn't located. They can differ in conformation or in bonding."], "states": {"about": "All of these are r²SCAN+rVV10's, unless a key names another method. An atom's number is its place in the cell, and a bonded neighbour is any atom within about 1.3 times the sum of the covalent radii, which at a saddle can be a mere contact. Energies count from the surface before the step, with any arriving gas far away. An imaginary wavenumber is from DFT's curvature along a direction that the optimiser's model gave, so its size is a lower limit. Stiff vibrations are the harmonic ones above 1300 cm⁻¹, of the atoms around the reacting bonds alone. A slab's gap and edges are those of the whole thin slab at its k-points, surface states and underside included, so they aren't the material's own. Where a molecule has no bound empty level, its LUMO is a state of its box. The dipole is the whole cell's, and is positive where its positive end is on top.", "in_order": [{"state": "the surface before the step", "is": "a minimum", "lengths_Å": {"Zr102–N113": 2.04}, "bonded_neighbours_Å": {"Zr102": "N113 2.04, N104 2.11, N122 2.43, O84 2.12, O100 2.19, O94 2.30", "N113": "C114 1.45, C112 1.45, Zr102 2.04"}, "bader_charges_e": {"Zr102": 2.54, "N113": -1.23}, "gap_eV": {"r²SCAN+rVV10": 2.84, "HSE06-D3(BJ)": 3.77}, "band_edges_from_the_vacuum_eV": {"r²SCAN+rVV10": {"highest_filled": -5.08, "lowest_empty": -2.24}, "HSE06-D3(BJ)": {"highest_filled": -5.69, "lowest_empty": -1.92}}, "dipole_e_Å": 0.83}, {"state": "the arriving gas", "is": "a molecule of H₂O", "lengths_Å": {"O130–H131": 0.96}, "stiff_vibrations_per_cm": [1642, 3811, 3913], "bonded_neighbours_Å": {"O130": "H131 0.96, H132 0.96", "H131": "O130 0.96"}, "bader_charges_e": {"O130": -1.13, "H131": 0.57}, "homo_lumo_gap_eV": {"r²SCAN+rVV10": 7.22, "HSE06-D3(BJ)": 7.97}}, {"state": "the adsorbed complex", "is": "a minimum off the path, the lowest that was found with the gas whole, which may lie at another site", "energy_eV": -0.79, "lengths_Å": {"O130–H131": 0.96, "O130–H95": 1.77, "H132–O82": 1.82}, "bonded_neighbours_Å": {"O82": "Ta72 1.76", "H95": "O94 0.99", "O130": "H131 0.96, H132 0.98", "H131": "O130 0.96", "H132": "O130 0.98"}, "bader_charges_e": {"O82": -1.1, "H95": 0.65, "O130": -1.2, "H131": 0.57, "H132": 0.63, "sum over the atoms from the gas": 0.0}, "gap_eV": {"r²SCAN+rVV10": 2.8, "HSE06-D3(BJ)": 3.73}, "dipole_e_Å": 0.82}, {"state": "the path's start", "is": "a minimum", "energy_eV": -0.18, "lengths_Å": {"H131–N113": 2.0, "Zr102–O130": 4.24, "O130–H131": 0.98, "Zr102–N113": 2.08}}, {"state": "intermediate 1", "is": "a minimum", "energy_eV": -0.37, "lengths_Å": {"H131–N113": 1.91, "Zr102–O130": 3.85, "O130–H131": 0.98, "Zr102–N113": 2.09}}, {"state": "the saddle", "is": "a saddle", "energy_eV": 0.03, "lengths_Å": {"H131–N113": 1.68, "Zr102–O130": 3.03, "O130–H131": 1.01, "Zr102–N113": 2.13}, "angles_deg": {"O130–H131–N113": 152, "Zr102–N113–H131": 89, "H131–O130–Zr102": 60, "N113–Zr102–O130": 58}, "imaginary_wavenumber_per_cm": 79, "bonded_neighbours_Å": {"Zr102": "O84 2.04, O100 2.18, O94 2.25, N113 2.13, N104 2.19, N122 2.43", "N113": "C112 1.45, C114 1.46, Zr102 2.13", "O130": "H132 0.96, H131 1.01", "H131": "O130 1.01"}, "bader_charges_e": {"Zr102": 2.57, "N113": -1.22, "O130": -1.23, "H131": 0.6}, "gap_eV": {"r²SCAN+rVV10": 2.76, "HSE06-D3(BJ)": 3.75}, "dipole_e_Å": 0.81}, {"state": "the path's end", "is": "a minimum", "energy_eV": -1.8, "lengths_Å": {"H131–N113": 1.02, "Zr102–O130": 2.0, "O130–H131": 2.4, "Zr102–N113": 2.39}, "bonded_neighbours_Å": {"Zr102": "O130 2.00, O84 2.06, O100 2.13, O94 2.24, N113 2.39, N104 2.44, N122 2.47", "N113": "H131 1.02, C112 1.47, C114 1.47, Zr102 2.39", "O130": "H132 0.96, Zr102 2.00", "H131": "N113 1.02"}, "bader_charges_e": {"Zr102": 2.66, "N113": -1.09, "O130": -1.25, "H131": 0.38}, "gap_eV": {"r²SCAN+rVV10": 3.74, "HSE06-D3(BJ)": 4.84}, "dipole_e_Å": 1.31, "other_bonds_since_the_reactants": "H96–N104 formed, and O79–H96 parted"}, {"state": "the surface after the step", "is": "a minimum", "lengths_Å": {"Zr102–O130": 1.95}, "stiff_vibrations_per_cm": [1400, 1402, 3052, 3381, 3781, 3889], "bonded_neighbours_Å": {"Zr102": "O130 1.95, O84 2.03, O100 2.11, O94 2.22, N104 2.35, N122 2.41", "O130": "H132 0.96, Zr102 1.95"}, "bader_charges_e": {"Zr102": 2.66, "O130": -1.22}, "gap_eV": {"r²SCAN+rVV10": 3.73, "HSE06-D3(BJ)": 4.84}, "band_edges_from_the_vacuum_eV": {"r²SCAN+rVV10": {"highest_filled": -5.69, "lowest_empty": -1.96}, "HSE06-D3(BJ)": {"highest_filled": -6.45, "lowest_empty": -1.61}}, "dipole_e_Å": 1.05, "other_bonds_since_the_reactants": "H96–N104 formed, and O79–H96 parted"}, {"state": "the leaving gas", "is": "a molecule of C₂H₇N", "lengths_Å": {"H131–N113": 1.01}, "bonded_neighbours_Å": {"N113": "H131 1.01, C114 1.45, C112 1.45", "H131": "N113 1.01"}, "bader_charges_e": {"N113": -1.03, "H131": 0.34}, "homo_lumo_gap_eV": {"r²SCAN+rVV10": 5.15, "HSE06-D3(BJ)": 5.6}}]}, "structures": {"about": "Positions in Å of the reacting groups and the atoms that hold them, with the vacuum along +z. The slab is periodic in its plane, so two bonded atoms may be printed a cell apart. The minima and saddles are r²SCAN+rVV10's.", "the path's start": "O84 5.39 9.72 16.07; O94 5.86 11.18 17.91; O100 3.77 8.12 17.08; Zr102 5.56 8.91 18.01; N104 7.65 8.82 18.23; C112 3.58 8.55 20.20; N113 4.71 9.40 19.84; C114 4.59 10.68 20.52; H115 3.61 7.60 19.66; H116 2.62 9.02 19.96; H117 3.59 8.32 21.27; H118 5.53 11.23 20.50; H119 3.81 11.31 20.08; H120 4.35 10.53 21.58; N122 5.86 6.53 18.45; O130 6.39 8.87 22.17; H131 5.97 8.85 21.29; H132 6.66 7.97 22.35", "the saddle": "O84 5.33 9.73 16.10; O94 5.85 11.22 17.93; O100 3.76 8.04 17.01; Zr102 5.43 9.02 18.01; N104 7.62 8.96 18.15; C112 3.18 8.62 19.98; N113 3.90 9.70 19.32; C114 2.96 10.70 18.85; H115 3.86 7.83 20.31; H116 2.43 8.16 19.32; H117 2.66 8.98 20.87; H118 3.49 11.52 18.37; H119 2.25 10.27 18.12; H120 2.37 11.10 19.68; N122 5.80 6.69 18.62; O130 6.02 9.93 20.84; H131 5.09 10.02 20.47; H132 5.94 9.55 21.72", "the path's end": "O84 5.34 9.67 16.14; O94 5.78 11.16 17.95; O100 3.62 8.07 17.06; Zr102 5.24 8.99 18.09; N104 7.67 8.87 18.01; C112 2.43 9.12 19.67; N113 3.28 10.07 18.93; C114 2.47 10.89 18.01; H115 3.04 8.54 20.36; H116 1.94 8.46 18.95; H117 1.65 9.64 20.24; H118 3.11 11.62 17.52; H119 2.04 10.24 17.25; H120 1.66 11.40 18.55; N122 5.68 6.59 18.43; O130 5.50 9.14 20.07; H131 3.72 10.68 19.61; H132 6.21 9.38 20.67"}, "notes_on_the_results": {"doubts": ["On the prepared surface one NMe₂ had taken a further hydrogen, which the equations don't show.", "The path's start lies 0.61 eV above the adsorbed complex. No path up to it was converged, so a higher saddle may lie there. Or a much easier way may start from that complex.", "By the path's end, H96–N104 formed, and O79–H96 parted too. The equation doesn't show that, and the energies include it."]}, "run_times": ["search for the lowest product with the learned potential PET-MAD and D3(BJ), 2 runs (132 to 139 atoms): 778 to 804 s each on 16 vCPUs (AMD EPYC).", "first guesses at the step's saddles with the learned potential PET-MAD and D3(BJ), 2 runs (132 to 139 atoms): 769 to 1,129 s each on 16 vCPUs (AMD EPYC).", "relaxations with a learned potential, and not DFT, 3 runs (122 to 132 atoms): 25 to 58 s each on one shared H100.", "checks of the proposed structures with the learned potential PET-MAD and D3(BJ), 3 runs (132 to 139 atoms): 64 to 2,100 s each on 8 vCPUs (AMD EPYC, Intel Xeon).", "r²SCAN+rVV10 relaxation in our DFT code, with the learned potential PET-MAD choosing the steps, 18 runs (102 to 132 atoms): 64 to 607 s each on 16 vCPUs (AMD EPYC, Intel Xeon).", "r²SCAN+rVV10 single point in our DFT code, with a search for lower electronic states, 22 runs (102 to 132 atoms): 101 to 507 s each on 16 vCPUs (AMD EPYC, AMD EPYC 9755, Intel Xeon, Intel Xeon 6975P-C).", "r²SCAN+rVV10 relaxation of a molecule in our DFT code, with the learned potential PET-MAD choosing the steps (37 atoms): 56 s on 16 vCPUs (AMD EPYC).", "r²SCAN+rVV10 single point of a molecule in our DFT code, with a search for lower electronic states (37 atoms): 48 s on 16 vCPUs (AMD EPYC).", "relaxations with the learned potential PET-MAD and D3(BJ), 2 runs (122 to 129 atoms): 163 to 220 s each on 16 vCPUs (Intel Xeon).", "search for the step's paths with the learned potential PET-MAD and D3(BJ) (132 atoms): 6,868 s on 16 vCPUs (AMD EPYC).", "searches for saddles and their ends with a learned potential, and not DFT, 3 runs (132 atoms): 32 to 614 s each on one shared H100.", "turning groups about their bonds, with no energies: 2 s on 4 vCPUs (Intel Xeon).", "r²SCAN+rVV10 relaxation of a molecule in our DFT code, with the learned potential PET-MAD choosing the steps, 3 runs (3 to 10 atoms): 12 to 49 s each on 8 vCPUs (AMD EPYC, Intel Xeon).", "r²SCAN+rVV10 single point of a molecule in our DFT code, with a search for lower electronic states, 3 runs (3 to 10 atoms): 15 to 33 s each on 8 vCPUs (AMD EPYC, AMD EPYC 9755).", "r²SCAN+rVV10 search for saddles and their ends in our DFT code, with the learned potential PET-MAD choosing the steps (132 atoms): 5,543 s on 16 vCPUs (Intel Xeon).", "rev-vdW-DF2 single point in our DFT code, with a search for lower electronic states, 2 runs (122 to 129 atoms): 81 to 99 s each on 16 vCPUs (AMD EPYC 9755, Intel Xeon).", "RPBE single point in our DFT code, with a search for lower electronic states, 2 runs (122 to 129 atoms): 63 to 75 s each on 16 vCPUs (AMD EPYC, Intel Xeon 6975P-C).", "HSE06-D3(BJ) single point in our DFT code, with a search for lower electronic states, 2 runs (122 to 129 atoms): 25 to 26 s each on one H100.", "ωB97M-V single point in our DFT code, with a search for lower electronic states, 2 runs (122 to 129 atoms): 50 to 51 s each on one H100.", "rev-vdW-DF2 single point of a molecule in our DFT code, with a search for lower electronic states, 2 runs (3 to 10 atoms): 11 to 26 s each on 8 vCPUs (AMD EPYC).", "RPBE single point of a molecule in our DFT code, with a search for lower electronic states, 2 runs (3 to 10 atoms): 6 to 16 s each on 8 vCPUs (AMD EPYC).", "HSE06-D3(BJ) single point of a molecule in our DFT code, with a search for lower electronic states, 2 runs (3 to 10 atoms): 12 to 31 s each on 8 vCPUs (AMD EPYC).", "ωB97M-V single point of a molecule in our DFT code, with a search for lower electronic states, 2 runs (3 to 10 atoms): 34 to 71 s each on 8 vCPUs (AMD EPYC).", "rev-vdW-DF2 single points on 4 structures in our DFT code, with a search for lower electronic states (132 atoms): 847 s on 16 vCPUs (Intel Xeon).", "RPBE single points on 4 structures in our DFT code, with a search for lower electronic states (132 atoms): 325 s on 16 vCPUs (Intel Xeon).", "HSE06-D3(BJ) single points on 4 structures in our DFT code, with a search for lower electronic states (132 atoms): 87 s on one H100.", "ωB97M-V single points on 4 structures in our DFT code, with a search for lower electronic states (132 atoms): 199 s on one H100.", "r²SCAN+rVV10 force constants by finite differences in our DFT code, 5 runs (122 to 132 atoms): 638 to 2,791 s each on 16 vCPUs (AMD EPYC, AMD EPYC 9755, Intel Xeon).", "r²SCAN+rVV10 force constants by finite differences in our DFT code, 2 runs (3 to 10 atoms): 35 to 254 s each on 8 vCPUs (AMD EPYC, Intel Xeon)."]}